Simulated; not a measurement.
{"formula": "PbTe2", "space_group": "Pnnm", "property": "infrared spectrum", "method": {"name": "r²SCAN+rVV10, from the harmonic vibrations at Γ and the Born charges, with the response to a field in r²SCAN", "program": "dft", "known_error": "In our tests of r²SCAN on 200 measured infrared and Raman lines of 41 crystals, half of the frequencies were within 1.6% and nine in ten within 7%, soft ones worst, but no intensity was compared with a measurement."}, "notes": ["By symmetry, the optical modes are 2Ag + 2B1g + B2g + B3g, seen in Raman spectra alone; B1u + 3B2u + 3B3u, seen in infrared spectra alone; and 2Au, seen in neither.", "Only a few kinds of bond are examined in naming a mode's motion, so it may also stretch others.", "The lines are at their harmonic, transverse frequencies. Stability away from Γ wasn't calculated. Intensities are areas, averaged over directions and for a mole of the formula as it's written. A relative one has the largest as 100, and is null where symmetry forbids the line. Brackets give the direction of the field that is absorbed. Only the main shares of the kinetic energy are given.", "The remaining notes are on the crystal's structure and ground state.", "Without spin–orbit coupling, the gap in r²SCAN+rVV10 of a compound of Pb, Bi or Po can be far wider than the real one, as it is in PbTe and Bi₂Te₃.", "With spin–orbit coupling a gap in r²SCAN+rVV10 is usually too narrow, so it needn't be nearer the real one than the gap without."], "caution": "Some of these results are doubtful; see the notes after them.", "structure": {"cell": {"a": 6.124, "b": 7.969, "c": 4.711}, "sites": [["Pb", "2a", 0, 0, 0], ["Te", "4g", 0.1666, 0.3838, 0]], "relaxed_in": "r²SCAN+rVV10", "starting_structure": "a calculated one from the Alexandria database"}, "values": {"infrared_active_lines": 7, "strongest_line_cm-1": 70, "its_intensity_km_per_mol": 148, "total_intensity_km_per_mol": 508, "highest_polar_longitudinal_frequency_cm-1": 106, "lines": [{"frequency_cm-1": 4, "symmetry": "Au", "relative_intensity": null, "raman_active": false, "kinetic_energy": "Te 64%, Pb 36%", "motion": "shifts Te₂ groups"}, {"frequency_cm-1": 9, "symmetry": "B3u (∥ a)", "relative_intensity": 6, "raman_active": false, "kinetic_energy": "Te 89%", "motion": "shifts Te₂ groups"}, {"frequency_cm-1": 27, "symmetry": "B2u (∥ b)", "relative_intensity": 0, "raman_active": false, "kinetic_energy": "Te 63%, Pb 37%", "motion": "shifts Te₂ groups"}, {"frequency_cm-1": 58, "symmetry": "Au", "relative_intensity": null, "raman_active": false, "kinetic_energy": "Pb 64%, Te 36%"}, {"frequency_cm-1": 67, "symmetry": "B3u (∥ a)", "relative_intensity": 10, "raman_active": false, "kinetic_energy": "Pb 88%"}, {"frequency_cm-1": 70, "symmetry": "B2u (∥ b)", "relative_intensity": 100, "raman_active": false, "kinetic_energy": "Te 54%, Pb 46%"}, {"frequency_cm-1": 71, "symmetry": "B3g", "relative_intensity": null, "raman_active": true, "kinetic_energy": "Te 100%", "motion": "turns Te₂ groups"}, {"frequency_cm-1": 72, "symmetry": "B2g", "relative_intensity": null, "raman_active": true, "kinetic_energy": "Te 100%", "motion": "turns Te₂ groups"}, {"frequency_cm-1": 75, "symmetry": "B1u (∥ c)", "relative_intensity": 93, "raman_active": false, "kinetic_energy": "Pb 55%, Te 45%"}, {"frequency_cm-1": 81, "symmetry": "B2u (∥ b)", "relative_intensity": 50, "raman_active": false, "kinetic_energy": "Pb 73%, Te 27%"}, {"frequency_cm-1": 83, "symmetry": "B3u (∥ a)", "relative_intensity": 84, "raman_active": false, "kinetic_energy": "Pb 56%, Te 44%"}, {"frequency_cm-1": 101, "symmetry": "B1g", "relative_intensity": null, "raman_active": true, "kinetic_energy": "Te 100%", "motion": "turns Te₂ groups"}, {"frequency_cm-1": 101, "symmetry": "Ag", "relative_intensity": null, "raman_active": true, "kinetic_energy": "Te 100%", "motion": "turns Te₂ groups"}, {"frequency_cm-1": 182, "symmetry": "B1g", "relative_intensity": null, "raman_active": true, "kinetic_energy": "Te 100%", "motion": "stretches Te–Te"}, {"frequency_cm-1": 184, "symmetry": "Ag", "relative_intensity": null, "raman_active": true, "kinetic_energy": "Te 100%", "motion": "stretches Te–Te"}]}, "ground_state": {"method": "r²SCAN+rVV10", "program": "dft", "energy_above_hull_meV_per_atom": 108, "magnetic_order": "none"}, "notes_on_the_results": {"notes": ["The second strongest line, at 75 cm⁻¹, is 93% as strong as the strongest, so a small error could make them change places.", "The Born charges, as means over directions and each element's atoms, are 4.08 for Pb and −2.04 for Te. A line's dipole needn't follow from the mean Born charges, since their principal values run from −3.64 to −0.48 for Te.", "The polar mode at 9 cm⁻¹ is so soft that a small error in the forces would move it far.", "The lowest vibration at Γ, at 4 cm⁻¹, is too near zero to tell whether the crystal would distort.", "Spin–orbit coupling closes the gap in r²SCAN+rVV10, so these values, which leave it out, may be far off.", "The remaining notes are on the crystal's structure and ground state.", "Another structure of this formula, one built by analogy with a form of PbSe₂, in space group I4/mcm, lies 58 meV per atom below the crystal."]}, "run_times": {"this_property": ["r²SCAN+rVV10 finite-difference Γ-point phonons with their ground state, 2 runs (6 atoms): 50 s (168 k-points) and 3.4 min (630 k-points) on 16 vCPUs (Intel Xeon).", "r²SCAN DFPT permittivity and Born charges with their ground state (6 atoms, 168 k-points, further k-points of its own for the field's response): 30 s on 16 vCPUs (AMD EPYC).", "Together these used 75 vCPU-minutes."]}}